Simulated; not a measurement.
{"material": "amorphous Al₂Hf₂O₇ on SiGe", "family": "amorphous insulators on silicon, germanium and other cubic channels", "design": {"channel": "SiGe", "host": "Al", "guest": "Hf", "share": 0.5, "nitrogen": 0}, "what": "one periodic stack of amorphous Al₂Hf₂O₇ and SiGe(001), with two interfaces", "formula": "Al24Hf24Ge44O100Si44", "method": "A stack is periodic, with two abrupt interfaces on SiGe(001), and has no native oxide, interlayer, hydrogen or fixed charge. The insulator has just enough extra anions to take the electrons of the faces' cut bonds. The channel is an unstrained, ordered cell of eight atoms, and not a random alloy. The insulator was melted and quenched between the faces by the learned potential PET-MAD, with every mass set to 25 u, under restraints that keep the channel whole, its back bonds free of anions, the anions apart and the film unpolarised. Then r²SCAN relaxed it for up to about eight steps at one k-point, with the channel's inner planes held, and lined up the two sides by the potentials at their atoms. The insulator's edges are medians over 6 cells of the glass alone, which PET-MAD quenched and r²SCAN relaxed. They are from PBE0 with 1/ε∞ of exact exchange, in one snapshot of PET-MAD's zero-point and 300 K vibrations. The channel's edges are HSE06's at r²SCAN's lattice, with the valence edge raised as spin–orbit coupling raises r²SCAN's. The code is our DFT code, but for the channel's lattice and spin–orbit shift and the glass's ε∞, which are VASP's.", "check_against_measurements": {"summary": "This method failed its check, against internal photoemission from one group on 12 channels and photoemission from seven groups on silicon. Between channels, a change in the insulator's conduction edge over the channel's valence edge was 0.68 eV off (root mean square), where 0.5 was allowed and predicting no change gives 0.70. A change of insulator was 0.69 eV off for electrons, against 0.64, and 0.87 for holes, against 0.92. Without silica, both were about twice as far off as predicting no change. Against internal photoemission, the conduction edges of insulators other than silica lay 0.5 eV too low on silicon, on average, and 0.5 eV too high on germanium. Barriers for holes were 0.7 eV too high on average, and Al₂O₃'s and HfO₂'s on silicon 0.9 to 2.3 eV too high. Nine of the alloy channels weren't compared, SiGe among them. The channel's gap, which the barrier for electrons subtracts, is unchecked, as are the density, the permittivity and the bonds.", "properties": {}}, "caveats": ["The potential feels no long-range field, and it sets where the ions near the interface end up, and so the interface's dipole. Melting eight pairs again in r²SCAN moved their mean barriers by up to 0.7 eV, and the standard errors leave that out.", "A stack has a gap if r²SCAN gives it over 0.3 eV at its one k-point. The others are averaged in, and the mean is unsound if they are the majority.", "By our own rule, a cell is partly crystallised if its cations' strongest Bragg peak is over half a perfect crystal's. Glassy ones have 0.15 to 0.4 of it, and some lie between.", "The hybrid's gaps of these glasses can miss those of real films by about 2 eV either way. Silica's is 9.9 eV against a measured 8.9 (Afanas'ev and Stesmans, 2000)."], "this_stack": {"electron_barrier_ev": 2.299, "hole_barrier_ev": 3.463, "r2scan_gap_at_one_k_point_ev": 1.112}, "mean_of_all_stacks": {"electron_barrier_ev": 2.212, "hole_barrier_ev": 3.549, "percent_with_a_gap": 90.0}, "partly_crystallised": false, "strongest_bragg_peak_of_the_cations": 0.224, "mean_atom_of_the_channel_faces": {"bonds_to_insulator_anions": 2.062, "bonds_to_insulator_cations": 0.0, "bonds_along_the_face": 0.0, "share_with_under_four_bonds": 0.0}, "largest_force_left_ev_angstrom": 0.047, "quench_ps": 13.8, "structure_from_learned_potential": {"lattice_angstrom": [[11.106, 0.0, 0.0], [0.0, 11.106, 0.0], [0.0, 0.0, 31.281]], "sites_fractional": [["Si", 0.0296, 0.9972, 0.4486], ["Ge", 0.2223, 0.2256, 0.4416], ["Si", 0.9895, 0.4706, 0.4388], ["Ge", 0.2598, 0.7742, 0.4505], ["Si", 0.4794, 0.9748, 0.4468], ["Ge", 0.7879, 0.2588, 0.4471], ["Si", 0.5302, 0.505, 0.4466], ["Ge", 0.7329, 0.725, 0.4397], ["Si", 0.1181, 0.3636, 0.3945], ["Ge", 0.382, 0.1201, 0.4018], ["Si", 0.1264, 0.8715, 0.3993], ["Ge", 0.3777, 0.618, 0.4069], ["Si", 0.6298, 0.3658, 0.4023], ["Ge", 0.8889, 0.1089, 0.4027], ["Si", 0.6132, 0.8705, 0.4003], ["Ge", 0.8827, 0.6175, 0.398], ["Si", 0.9963, 0.24, 0.3537], ["Ge", 0.2485, 0.0018, 0.3556], ["Si", 0.0041, 0.7483, 0.3555], ["Ge", 0.2483, 0.5011, 0.3573], ["Si", 0.504, 0.2473, 0.3571], ["Ge", 0.7445, 0.9978, 0.3578], ["Si", 0.4961, 0.7428, 0.3566], ["Ge", 0.746, 0.4965, 0.3553], ["Si", 0.1223, 0.125, 0.3107], ["Ge", 0.3778, 0.375, 0.3107], ["Si", 0.1223, 0.625, 0.3107], ["Ge", 0.3778, 0.875, 0.3107], ["Si", 0.6223, 0.125, 0.3107], ["Ge", 0.8778, 0.375, 0.3107], ["Si", 0.6223, 0.625, 0.3107], ["Ge", 0.8778, 0.875, 0.3107], ["Si", 0.0027, 0.0, 0.2663], ["Ge", 0.2472, 0.25, 0.2663], ["Si", 0.0027, 0.5, 0.2663], ["Ge", 0.2472, 0.75, 0.2663], ["Si", 0.5027, 0.0, 0.2663], ["Ge", 0.7472, 0.25, 0.2663], ["Si", 0.5027, 0.5, 0.2663], ["Ge", 0.7472, 0.75, 0.2663], ["Si", 0.1223, 0.375, 0.2219], ["Ge", 0.3778, 0.125, 0.2219], ["Si", 0.1223, 0.875, 0.2219], ["Ge", 0.3778, 0.625, 0.2219], ["Si", 0.6223, 0.375, 0.2219], ["Ge", 0.8778, 0.125, 0.2219], ["Si", 0.6223, 0.875, 0.2219], ["Ge", 0.8778, 0.625, 0.2219], ["Si", 0.0027, 0.25, 0.1775], ["Ge", 0.2472, 0.0, 0.1775], ["Si", 0.0027, 0.75, 0.1775], ["Ge", 0.2472, 0.5, 0.1775], ["Si", 0.5027, 0.25, 0.1775], ["Ge", 0.7472, 0.0, 0.1775], ["Si", 0.5027, 0.75, 0.1775], ["Ge", 0.7472, 0.5, 0.1775], ["Si", 0.1223, 0.125, 0.1331], ["Ge", 0.3778, 0.375, 0.1331], ["Si", 0.1223, 0.625, 0.1331], ["Ge", 0.3778, 0.875, 0.1331], ["Si", 0.6223, 0.125, 0.1331], ["Ge", 0.8778, 0.375, 0.1331], ["Si", 0.6223, 0.625, 0.1331], ["Ge", 0.8778, 0.875, 0.1331], ["Si", 0.9991, 0.0035, 0.0925], ["Ge", 0.255, 0.2435, 0.0909], ["Si", 0.0021, 0.5049, 0.0872], ["Ge", 0.2454, 0.7514, 0.0863], ["Si", 0.5051, 0.9969, 0.0876], ["Ge", 0.7438, 0.2584, 0.0889], ["Si", 0.5031, 0.5057, 0.087], ["Ge", 0.7512, 0.7468, 0.0863], ["Si", 0.1315, 0.3728, 0.0502], ["Ge", 0.3882, 0.128, 0.0438], ["Si", 0.104, 0.8776, 0.0476], ["Ge", 0.3803, 0.6297, 0.04], ["Si", 0.6345, 0.3915, 0.042], ["Ge", 0.886, 0.1388, 0.0502], ["Si", 0.62, 0.8697, 0.0417], ["Ge", 0.8938, 0.6402, 0.0377], ["Si", 0.0232, 0.2451, 0.0063], ["Ge", 0.213, 0.0309, 0.0098], ["Si", 0.991, 0.7887, 0.987], ["Ge", 0.2746, 0.4631, 0.0024], ["Si", 0.5023, 0.2732, 0.0026], ["Ge", 0.7704, 0.9999, 0.008], ["Si", 0.5147, 0.7357, 0.9921], ["Ge", 0.7446, 0.5375, 0.9904], ["O", 0.8538, 0.6656, 0.7561], ["Hf", 0.1719, 0.0676, 0.9035], ["O", 0.0501, 0.1274, 0.6415], ["Hf", 0.2409, 0.7673, 0.7652], ["O", 0.3819, 0.1134, 0.6304], ["O", 0.5219, 0.2187, 0.5504], ["O", 0.3024, 0.9023, 0.891], ["O", 0.856, 0.4371, 0.856], ["O", 0.6481, 0.4566, 0.6404], ["O", 0.905, 0.7672, 0.5699], ["O", 0.291, 0.1764, 0.8847], ["Al", 0.5852, 0.3914, 0.8289], ["Hf", 0.4285, 0.8144, 0.6791], ["O", 0.6016, 0.1916, 0.6417], ["O", 0.5697, 0.9367, 0.6637], ["O", 0.4598, 0.7047, 0.8615], ["O", 0.3798, 0.9909, 0.7019], ["O", 0.4539, 0.4599, 0.5861], ["O", 0.9063, 0.454, 0.7791], ["O", 0.3557, 0.4742, 0.7253], ["Al", 0.5078, 0.4629, 0.7414], ["Hf", 0.9167, 0.8324, 0.7342], ["Hf", 0.1559, 0.7329, 0.6466], ["Hf", 0.2699, 0.4634, 0.7904], ["O", 0.5291, 0.8897, 0.8202], ["O", 0.3741, 0.886, 0.4642], ["O", 0.0339, 0.513, 0.9048], ["O", 0.2558, 0.5109, 0.8543], ["Hf", 0.4544, 0.9989, 0.7636], ["Al", 0.8539, 0.3308, 0.8108], ["O", 0.9104, 0.292, 0.6708], ["O", 0.0521, 0.38, 0.5994], ["Al", 0.9743, 0.262, 0.6211], ["O", 0.065, 0.5185, 0.4792], ["O", 0.7116, 0.0602, 0.5598], ["O", 0.6298, 0.609, 0.4558], ["Hf", 0.4862, 0.8689, 0.8875], ["Hf", 0.6463, 0.1575, 0.9094], ["Hf", 0.7338, 0.3534, 0.6788], ["Hf", 0.7182, 0.942, 0.8064], ["O", 0.0118, 0.2244, 0.535], ["O", 0.8991, 0.3718, 0.4636], ["O", 0.2052, 0.3034, 0.799], ["O", 0.7456, 0.9288, 0.7391], ["O", 0.2395, 0.9747, 0.9575], ["O", 0.8191, 0.5034, 0.6989], ["O", 0.542, 0.2798, 0.8677], ["Hf", 0.8131, 0.5922, 0.8168], ["Hf", 0.0423, 0.868, 0.5511], ["Al", 0.484, 0.5433, 0.5378], ["Hf", 0.9537, 0.1486, 0.7094], ["O", 0.1853, 0.7581, 0.8328], ["Hf", 0.0365, 0.856, 0.8349], ["O", 0.3853, 0.1325, 0.8047], ["O", 0.9136, 0.6961, 0.8585], ["O", 0.8134, 0.5095, 0.9373], ["O", 0.6009, 0.5967, 0.7433], ["Al", 0.9491, 0.9928, 0.6321], ["O", 0.5724, 0.2214, 0.9613], ["O", 0.9553, 0.9709, 0.6941], ["Al", 0.2282, 0.6526, 0.5388], ["Hf", 0.2248, 0.0251, 0.6207], ["O", 0.9214, 0.1929, 0.8187], ["O", 0.143, 0.5842, 0.7674], ["O", 0.7642, 0.1952, 0.5006], ["O", 0.7333, 0.0364, 0.9521], ["O", 0.973, 0.9566, 0.8896], ["O", 0.8044, 0.2307, 0.8961], ["O", 0.0303, 0.1947, 0.8983], ["O", 0.534, 0.1322, 0.7243], ["O", 0.1512, 0.7334, 0.5793], ["O", 0.2653, 0.742, 0.7013], ["Al", 0.6481, 0.2088, 0.7562], ["O", 0.2574, 0.6721, 0.91], ["Al", 0.4927, 0.0824, 0.6725], ["O", 0.8366, 0.2204, 0.5959], ["O", 0.3565, 0.6465, 0.795], ["O", 0.2995, 0.8646, 0.6331], ["O", 0.474, 0.8103, 0.7458], ["O", 0.9429, 0.322, 0.9734], ["Al", 0.2624, 0.8132, 0.9385], ["O", 0.5559, 0.0434, 0.4825], ["O", 0.9416, 0.0118, 0.5741], ["O", 0.6204, 0.6418, 0.9771], ["Al", 0.7145, 0.1189, 0.6115], ["O", 0.2135, 0.4474, 0.952], ["O", 0.6062, 0.3505, 0.7241], ["O", 0.5113, 0.0547, 0.8861], ["O", 0.4613, 0.4193, 0.7944], ["O", 0.1166, 0.1477, 0.9838], ["O", 0.3795, 0.6524, 0.5316], ["O", 0.7105, 0.7546, 0.8112], ["O", 0.6969, 0.3121, 0.8], ["Al", 0.7145, 0.9128, 0.6827], ["O", 0.096, 0.1397, 0.7436], ["O", 0.7896, 0.1983, 0.729], ["Hf", 0.538, 0.7047, 0.8001], ["Al", 0.6208, 0.1311, 0.5214], ["Hf", 0.9325, 0.3531, 0.9113], ["Al", 0.3042, 0.6687, 0.8544], ["Hf", 0.4277, 0.2738, 0.5983], ["O", 0.1739, 0.7573, 0.499], ["O", 0.2078, 0.559, 0.6399], ["O", 0.4999, 0.6713, 0.6506], ["O", 0.767, 0.0204, 0.8669], ["O", 0.6184, 0.6113, 0.5656], ["O", 0.8974, 0.9136, 0.7988], ["O", 0.186, 0.0314, 0.5592], ["O", 0.1301, 0.099, 0.4619], ["Hf", 0.7885, 0.659, 0.5448], ["Al", 0.9086, 0.1164, 0.8672], ["O", 0.8964, 0.9124, 0.9828], ["O", 0.8774, 0.508, 0.5438], ["O", 0.3986, 0.3664, 0.9902], ["O", 0.2792, 0.9464, 0.7766], ["O", 0.2309, 0.278, 0.4942], ["Hf", 0.0232, 0.4182, 0.5318], ["Al", 0.4277, 0.1686, 0.8575], ["O", 0.4312, 0.8, 0.9544], ["O", 0.2564, 0.2632, 0.575], ["O", 0.4987, 0.4518, 0.4928], ["O", 0.021, 0.6996, 0.6928], ["O", 0.1227, 0.7738, 0.9654], ["O", 0.9064, 0.7401, 0.942], ["Al", 0.2528, 0.4565, 0.683], ["Al", 0.2078, 0.4237, 0.6016], ["Hf", 0.0003, 0.5356, 0.729], ["O", 0.6412, 0.5429, 0.8297], ["O", 0.3059, 0.3588, 0.6438], ["Al", 0.1731, 0.1804, 0.5341], ["O", 0.18, 0.502, 0.5516], ["Al", 0.1917, 0.5289, 0.907], ["O", 0.1115, 0.4212, 0.7046], ["Al", 0.7374, 0.6321, 0.7147], ["Hf", 0.813, 0.896, 0.9189], ["Hf", 0.1998, 0.1247, 0.7938], ["O", 0.9866, 0.939, 0.4931], ["Al", 0.8686, 0.1351, 0.5461], ["O", 0.621, 0.0843, 0.7922], ["Al", 0.5535, 0.5598, 0.6166], ["O", 0.7849, 0.7487, 0.4919], ["O", 0.7679, 0.7633, 0.6852], ["O", 0.79, 0.012, 0.6448], ["Al", 0.9135, 0.614, 0.9089], ["O", 0.07, 0.8254, 0.7682], ["O", 0.0735, 0.8962, 0.6251], ["O", 0.1252, 0.0234, 0.84], ["O", 0.6551, 0.8304, 0.907]]}, "structure_after_r2scan": {"lattice_angstrom": [[11.106, 0.0, 0.0], [0.0, 11.106, 0.0], [0.0, 0.0, 31.281]], "sites_fractional": [["Si", 0.0278, 0.9976, 0.4475], ["Ge", 0.2125, 0.2366, 0.4424], ["Si", 0.9847, 0.4728, 0.4356], ["Ge", 0.257, 0.7731, 0.4481], ["Si", 0.4729, 0.9747, 0.4448], ["Ge", 0.7818, 0.2604, 0.4457], ["Si", 0.5274, 0.506, 0.4454], ["Ge", 0.7282, 0.7268, 0.4401], ["Si", 0.1129, 0.3656, 0.3921], ["Ge", 0.3757, 0.1263, 0.4031], ["Si", 0.125, 0.8721, 0.3986], ["Ge", 0.3747, 0.6179, 0.4067], ["Si", 0.6272, 0.3669, 0.4016], ["Ge", 0.8859, 0.111, 0.4031], ["Si", 0.6108, 0.8706, 0.4001], ["Ge", 0.8774, 0.6232, 0.3979], ["Si", 0.9935, 0.2378, 0.3527], ["Ge", 0.247, 0.0033, 0.3555], ["Si", 0.0029, 0.7488, 0.3548], ["Ge", 0.2485, 0.5006, 0.3562], ["Si", 0.5018, 0.2472, 0.3566], ["Ge", 0.7441, 0.9963, 0.3573], ["Si", 0.4949, 0.7421, 0.3563], ["Ge", 0.7456, 0.4964, 0.3548], ["Si", 0.1223, 0.125, 0.3107], ["Ge", 0.3778, 0.375, 0.3107], ["Si", 0.1223, 0.625, 0.3107], ["Ge", 0.3778, 0.875, 0.3107], ["Si", 0.6223, 0.125, 0.3107], ["Ge", 0.8778, 0.375, 0.3107], ["Si", 0.6223, 0.625, 0.3107], ["Ge", 0.8778, 0.875, 0.3107], ["Si", 0.0027, 0.0, 0.2663], ["Ge", 0.2472, 0.25, 0.2663], ["Si", 0.0027, 0.5, 0.2663], ["Ge", 0.2472, 0.75, 0.2663], ["Si", 0.5027, 0.0, 0.2663], ["Ge", 0.7472, 0.25, 0.2663], ["Si", 0.5027, 0.5, 0.2663], ["Ge", 0.7472, 0.75, 0.2663], ["Si", 0.1223, 0.375, 0.2219], ["Ge", 0.3778, 0.125, 0.2219], ["Si", 0.1223, 0.875, 0.2219], ["Ge", 0.3778, 0.625, 0.2219], ["Si", 0.6223, 0.375, 0.2219], ["Ge", 0.8778, 0.125, 0.2219], ["Si", 0.6223, 0.875, 0.2219], ["Ge", 0.8778, 0.625, 0.2219], ["Si", 0.0027, 0.25, 0.1775], ["Ge", 0.2472, 0.0, 0.1775], ["Si", 0.0027, 0.75, 0.1775], ["Ge", 0.2472, 0.5, 0.1775], ["Si", 0.5027, 0.25, 0.1775], ["Ge", 0.7472, 0.0, 0.1775], ["Si", 0.5027, 0.75, 0.1775], ["Ge", 0.7472, 0.5, 0.1775], ["Si", 0.1223, 0.125, 0.1331], ["Ge", 0.3778, 0.375, 0.1331], ["Si", 0.1223, 0.625, 0.1331], ["Ge", 0.3778, 0.875, 0.1331], ["Si", 0.6223, 0.125, 0.1331], ["Ge", 0.8778, 0.375, 0.1331], ["Si", 0.6223, 0.625, 0.1331], ["Ge", 0.8778, 0.875, 0.1331], ["Si", 0.9975, 0.0043, 0.092], ["Ge", 0.2533, 0.245, 0.0908], ["Si", 0.0005, 0.506, 0.0869], ["Ge", 0.2435, 0.7532, 0.0864], ["Si", 0.5025, 0.9987, 0.0873], ["Ge", 0.743, 0.2592, 0.0888], ["Si", 0.5017, 0.5062, 0.0867], ["Ge", 0.7501, 0.7481, 0.0857], ["Si", 0.1299, 0.3743, 0.0496], ["Ge", 0.3849, 0.1289, 0.0425], ["Si", 0.1022, 0.8781, 0.0465], ["Ge", 0.377, 0.6304, 0.0393], ["Si", 0.6306, 0.3892, 0.0413], ["Ge", 0.8834, 0.1397, 0.0488], ["Si", 0.6175, 0.8712, 0.0408], ["Ge", 0.8911, 0.6394, 0.0363], ["Si", 0.0224, 0.2465, 0.0057], ["Ge", 0.2107, 0.0309, 0.0089], ["Si", 0.988, 0.7876, 0.9869], ["Ge", 0.273, 0.4626, 0.0016], ["Si", 0.4977, 0.2743, 0.0016], ["Ge", 0.7681, 0.9997, 0.0075], ["Si", 0.5124, 0.7368, 0.9917], ["Ge", 0.7389, 0.5376, 0.9905], ["O", 0.8459, 0.6686, 0.7542], ["Hf", 0.1667, 0.0682, 0.9025], ["O", 0.0407, 0.129, 0.6356], ["Hf", 0.2343, 0.7715, 0.7637], ["O", 0.3738, 0.1237, 0.6315], ["O", 0.5015, 0.2195, 0.5475], ["O", 0.2982, 0.9024, 0.8897], ["O", 0.8496, 0.4429, 0.8552], ["O", 0.6355, 0.4701, 0.6432], ["O", 0.8962, 0.7532, 0.5705], ["O", 0.2855, 0.1763, 0.8833], ["Al", 0.5787, 0.3936, 0.8268], ["Hf", 0.4176, 0.8252, 0.6765], ["O", 0.6008, 0.198, 0.643], ["O", 0.5615, 0.9438, 0.6614], ["O", 0.454, 0.7075, 0.8586], ["O", 0.3763, 0.9985, 0.7021], ["O", 0.4448, 0.4572, 0.585], ["O", 0.902, 0.459, 0.7781], ["O", 0.3479, 0.4669, 0.721], ["Al", 0.5006, 0.4636, 0.7385], ["Hf", 0.9088, 0.8368, 0.7328], ["Hf", 0.1461, 0.7496, 0.6457], ["Hf", 0.2639, 0.4644, 0.7886], ["O", 0.5239, 0.8924, 0.8181], ["O", 0.3688, 0.885, 0.4624], ["O", 0.0291, 0.5153, 0.9033], ["O", 0.2492, 0.5125, 0.8524], ["Hf", 0.4505, 0.0034, 0.7626], ["Al", 0.8496, 0.3361, 0.8101], ["O", 0.8995, 0.2924, 0.6657], ["O", 0.0396, 0.3792, 0.5935], ["Al", 0.9616, 0.2618, 0.6157], ["O", 0.0661, 0.5174, 0.4749], ["O", 0.6926, 0.0636, 0.5587], ["O", 0.6285, 0.6073, 0.4562], ["Hf", 0.4814, 0.8696, 0.8859], ["Hf", 0.6414, 0.1576, 0.9083], ["Hf", 0.724, 0.3548, 0.6762], ["Hf", 0.7122, 0.9453, 0.8058], ["O", 0.9919, 0.2123, 0.5322], ["O", 0.8991, 0.3695, 0.4608], ["O", 0.1999, 0.305, 0.7966], ["O", 0.7365, 0.9319, 0.7381], ["O", 0.2349, 0.9744, 0.9563], ["O", 0.8159, 0.5045, 0.6969], ["O", 0.5367, 0.2819, 0.8659], ["Hf", 0.8058, 0.5961, 0.8152], ["Hf", 0.0281, 0.8626, 0.5487], ["Al", 0.4782, 0.5394, 0.5366], ["Hf", 0.9498, 0.1546, 0.7061], ["O", 0.1789, 0.7591, 0.8311], ["Hf", 0.0297, 0.858, 0.8334], ["O", 0.3787, 0.1356, 0.8033], ["O", 0.9052, 0.6997, 0.8578], ["O", 0.808, 0.5092, 0.9371], ["O", 0.5924, 0.5983, 0.74], ["Al", 0.9363, 0.9936, 0.6292], ["O", 0.5671, 0.2198, 0.9603], ["O", 0.9479, 0.9755, 0.692], ["Al", 0.2247, 0.6573, 0.5369], ["Hf", 0.2108, 0.0397, 0.612], ["O", 0.9173, 0.1987, 0.819], ["O", 0.1393, 0.5849, 0.764], ["O", 0.7495, 0.1963, 0.4985], ["O", 0.7294, 0.036, 0.9514], ["O", 0.9676, 0.9585, 0.8888], ["O", 0.7986, 0.2347, 0.8962], ["O", 0.0255, 0.1961, 0.8978], ["O", 0.5329, 0.1355, 0.7238], ["O", 0.147, 0.7351, 0.5779], ["O", 0.2557, 0.7539, 0.6996], ["Al", 0.647, 0.2118, 0.7551], ["O", 0.2547, 0.6734, 0.908], ["Al", 0.4868, 0.0907, 0.6721], ["O", 0.8232, 0.2189, 0.5926], ["O", 0.3501, 0.6483, 0.7926], ["O", 0.2876, 0.8812, 0.6317], ["O", 0.4657, 0.8138, 0.7436], ["O", 0.9432, 0.3237, 0.9724], ["Al", 0.2578, 0.8135, 0.9374], ["O", 0.5462, 0.0427, 0.4812], ["O", 0.9201, 0.0038, 0.5712], ["O", 0.6168, 0.6426, 0.9759], ["Al", 0.7025, 0.1201, 0.6106], ["O", 0.2073, 0.4522, 0.9515], ["O", 0.6028, 0.3524, 0.7232], ["O", 0.5066, 0.0555, 0.8841], ["O", 0.4545, 0.4209, 0.7917], ["O", 0.1143, 0.1481, 0.9831], ["O", 0.376, 0.6511, 0.5298], ["O", 0.7036, 0.7571, 0.809], ["O", 0.6932, 0.3156, 0.7989], ["Al", 0.7048, 0.916, 0.6816], ["O", 0.0899, 0.1404, 0.7415], ["O", 0.7895, 0.2021, 0.7284], ["Hf", 0.5314, 0.7082, 0.7969], ["Al", 0.6052, 0.1344, 0.5198], ["Hf", 0.9287, 0.355, 0.9107], ["Al", 0.2987, 0.6702, 0.8523], ["Hf", 0.3956, 0.2707, 0.5927], ["O", 0.1688, 0.7539, 0.4958], ["O", 0.1868, 0.5701, 0.6431], ["O", 0.4809, 0.6801, 0.6462], ["O", 0.7625, 0.0242, 0.8663], ["O", 0.6123, 0.6043, 0.5642], ["O", 0.8905, 0.9165, 0.7978], ["O", 0.1606, 0.004, 0.5514], ["O", 0.1313, 0.0964, 0.4653], ["Hf", 0.784, 0.6475, 0.543], ["Al", 0.9027, 0.1203, 0.8671], ["O", 0.892, 0.9107, 0.9823], ["O", 0.8792, 0.5014, 0.5367], ["O", 0.3963, 0.368, 0.9868], ["O", 0.2725, 0.9501, 0.7749], ["O", 0.1909, 0.2899, 0.4958], ["Hf", 0.0259, 0.4072, 0.5249], ["Al", 0.4225, 0.1704, 0.856], ["O", 0.4283, 0.7995, 0.9535], ["O", 0.2398, 0.1994, 0.5712], ["O", 0.4917, 0.4496, 0.491], ["O", 0.0113, 0.7082, 0.6919], ["O", 0.1175, 0.7728, 0.9631], ["O", 0.9019, 0.739, 0.9415], ["Al", 0.2374, 0.4528, 0.6812], ["Al", 0.1738, 0.4579, 0.6031], ["Hf", 0.992, 0.54, 0.7269], ["O", 0.6338, 0.545, 0.8267], ["O", 0.2707, 0.3649, 0.6352], ["Al", 0.1447, 0.1532, 0.5253], ["O", 0.1739, 0.5067, 0.5498], ["Al", 0.1869, 0.5313, 0.9057], ["O", 0.0967, 0.4168, 0.7028], ["Al", 0.7307, 0.6324, 0.7119], ["Hf", 0.8098, 0.8954, 0.9184], ["Hf", 0.1928, 0.125, 0.7921], ["O", 0.976, 0.9359, 0.4901], ["Al", 0.8498, 0.1302, 0.5438], ["O", 0.6176, 0.089, 0.7918], ["Al", 0.5402, 0.5634, 0.6153], ["O", 0.7827, 0.7482, 0.4921], ["O", 0.7577, 0.7666, 0.6837], ["O", 0.7804, 0.014, 0.6434], ["Al", 0.9064, 0.614, 0.9077], ["O", 0.0626, 0.8276, 0.7672], ["O", 0.0614, 0.9009, 0.6216], ["O", 0.1201, 0.0239, 0.8387], ["O", 0.6514, 0.8328, 0.9048]]}, "definitions": "The barrier for holes is the channel's valence edge less the insulator's, and that for electrons is the insulator's conduction edge less the channel's. By our own rule, the glass's valence edge passes over one filled level for every 20 anions, which in oxides usually puts it 0.2 to 0.7 eV under the highest, and with nitrogen can put it further. Its conduction edge passes over up to as many empty levels that are spread over fewer than ten atoms.", "run_times": ["r²SCAN and HSE06 on the channel's crystal in our DFT code (8 atoms): 40 s on 16 vCPUs (AMD EPYC).", "melt, quench and vibrations of the glass with PET-MAD, 6 runs (110 atoms): 1,183 to 3,055 s each on 4 vCPUs (AMD EPYC, Intel Xeon).", "r²SCAN relaxation of the glass in our DFT code, 6 runs (110 atoms): 103 to 421 s each on 16 vCPUs (AMD EPYC, Intel Xeon).", "levels of the glass in our DFT code, once with HSE06 and twice with dielectric-dependent PBE0, 6 runs (110 atoms): 289 to 497 s each on 16 vCPUs (AMD EPYC).", "melt and quench of the insulator on the channel with PET-MAD, 10 runs (236 atoms): 584 to 1,478 s each on 16 vCPUs (AMD EPYC, Intel Xeon).", "r²SCAN relaxation of the stack in our DFT code, 10 runs (236 atoms): 184 to 511 s each on 16 vCPUs (AMD EPYC, Intel Xeon)."]}